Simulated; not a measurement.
{"material": "P4₂/mnm TiO₂(100) on Fm-3m Ag(100)", "what": "A dielectric film's permittivity, and the inverse capacitance of its ideal interface, calculated in r²SCAN+rVV10", "check_against_measurements": "The interface capacitance from this method failed its check against measurements, so it is only an ideal, abrupt interface's and shouldn't be taken for a real device's. On six measured capacitors it did worse than guessing, being about 60 m²/F too low for two of amorphous Al₂O₃, for which sapphire stood in, and from 7 too low to 9 too high for the others. The permittivities were far better than guessing, but also missed the bars that were set beforehand: the static one through a few crystals with soft modes, and the electronic one narrowly.", "cell": {"method": "Both lattices are from r²SCAN+rVV10 in VASP, and the electrode is strained to fit the film. This is the pair's smallest fit, whose faces needn't be those that would grow. The learned potential PET-MAD, with D3's dispersion, relaxed 32 placings and chose the endings and how the two lie. r²SCAN+rVV10 in our DFT code then relaxed the stack to 0.01 eV/Å, within any symmetry that it nearly had, and with the electrode's last 3 Å held where that potential left it. The DFT runs have no spin. It wasn't searched for unstable modes, and nothing tests whether the two would react.", "film": {"bulk_lattice_lengths_A": [4.587, 4.587, 2.957], "atoms": 90, "thickness_between_outer_atoms_A": 22.6, "plane_at_the_interface_before_relaxing": "3 O"}, "electrode": {"bulk_lattice_lengths_A": [4.083, 4.083, 4.083], "atoms": 25, "thickness_between_outer_atoms_A": 8.3, "plane_at_the_interface_before_relaxing": "5 Ag", "strain_in_the_plane": "+2.4% and −4.7%"}, "shortest_distance_across": "2.28 Å, from the electrode's Ag to the film's O"}, "with_frozen_ions": {"method": "r²SCAN+rVV10, with electrons and then holes drawn in by a charged sheet over the film. The ions are frozen.", "program": "our DFT code", "no_value": "The gate changed the filling of the film's own levels by more than our limit, which is 2% of the added carriers, with both electrons and holes. That says nothing of a real stack's leakage, since this functional's gaps are too narrow and the levels may belong to the film's cut faces."}, "bulk_crystal": {"method": "The dielectric response of the film's bulk crystal in r²SCAN+rVV10, along the film's normal, at 0 K and in a fixed cell", "program": "our DFT code", "known_error": "Against measurements, the electronic value was 5% too high on average (41 crystals). The static one was a median of 5% off (43), but up to 60% too high where a mode is soft, and over three times too high in rutile.", "warnings": ["Some of these results are doubtful; see the notes after them."], "pressure_at_this_lattice_GPa": -1.0, "static_permittivity": 311.0, "electronic_permittivity": 6.61, "notes_on_the_results": {"warnings": ["The static dielectric tensor may be off by 0.2% because a polar mode is soft. Rerun with .accuracy('high') and without any SCF tolerance, then compare the two tensors."]}}, "structure": {"about": "As relaxed above. The first 90 atoms are the film's.", "cell_in_the_plane_A": [[2.957, 0.0], [0.0, 13.762]], "symbols": "O Ti O O Ti O O Ti O O Ti O O Ti O O Ti O O Ti O O Ti O O Ti O O Ti O O Ti O O Ti O O Ti O O Ti O O Ti O O Ti O O Ti O O Ti O O Ti O O Ti O O Ti O O Ti O O Ti O O Ti O O Ti O O Ti O O Ti O O Ti O O Ti O O Ti O Ag Ag Ag Ag Ag Ag Ag Ag Ag Ag Ag Ag Ag Ag Ag Ag Ag Ag Ag Ag Ag Ag Ag Ag Ag", "positions_A": "2.96 1.69 38.99; 1.48 2.19 38.02; 0.00 3.39 37.23; 1.48 1.00 36.64; 2.96 13.71 35.78; 1.48 3.72 34.89; 0.00 1.44 34.35; 1.48 2.27 33.45; 0.00 3.24 32.57; 1.48 0.93 32.06; 0.00 -0.02 31.19; 1.48 3.71 30.28; 0.00 1.41 29.77; 1.48 2.29 28.90; 0.00 3.21 27.98; 1.48 0.92 27.47; 0.00 0.00 26.62; 1.48 3.70 25.68; 0.00 1.41 25.17; 1.48 2.30 24.33; 0.00 3.22 23.39; 1.48 0.95 22.85; 0.00 -0.01 22.04; 1.48 3.73 21.07; 2.96 1.44 20.52; 1.48 2.30 19.70; 2.96 3.32 18.76; 1.48 1.12 18.17; 0.00 13.72 17.47; 1.48 4.15 16.40; 2.96 6.28 38.99; 1.48 6.78 38.02; 0.00 7.98 37.23; 1.48 5.59 36.64; 2.96 4.53 35.78; 1.48 8.31 34.89; 0.00 6.02 34.35; 1.48 6.85 33.46; 0.00 7.82 32.57; 1.48 5.52 32.06; 0.00 4.58 31.19; 1.48 8.29 30.27; 0.00 6.00 29.77; 1.48 6.88 28.89; 0.00 7.80 27.98; 1.48 5.51 27.47; 0.00 4.58 26.62; 1.48 8.29 25.68; 0.00 6.00 25.17; 1.48 6.88 24.32; 0.00 7.81 23.39; 1.48 5.52 22.87; 0.00 4.56 22.05; 1.48 8.33 21.11; 2.96 6.03 20.58; 1.48 6.89 19.78; 0.00 7.92 18.85; 1.48 5.73 18.25; 2.96 4.62 17.49; 1.48 8.56 16.50; 2.96 10.87 38.99; 1.48 11.37 38.02; 0.00 12.56 37.23; 1.48 10.17 36.64; 2.96 9.12 35.78; 1.48 12.90 34.89; 0.00 10.61 34.35; 1.48 11.44 33.46; 0.00 12.41 32.57; 1.48 10.11 32.06; 0.00 9.16 31.19; 1.48 12.88 30.27; 0.00 10.59 29.77; 1.48 11.46 28.89; 0.00 12.39 27.98; 1.48 10.09 27.47; 0.00 9.17 26.61; 1.48 12.88 25.69; 0.00 10.60 25.18; 1.48 11.49 24.33; 0.00 12.42 23.39; 1.48 10.13 22.88; 0.00 9.17 22.07; 1.48 12.91 21.08; 2.96 10.62 20.56; 1.48 11.47 19.74; 2.96 12.50 18.80; 1.48 10.30 18.22; 0.00 9.13 17.52; 1.48 13.17 16.41; 1.48 8.69 6.00; 2.96 7.31 8.04; 1.48 8.69 10.13; 2.96 7.31 12.20; 1.48 8.69 14.22; 1.48 5.93 6.00; 2.96 4.56 8.04; 1.48 5.93 10.12; 2.96 4.55 12.21; 1.48 5.94 14.24; 1.48 3.18 6.00; 2.96 1.80 8.04; 1.48 3.18 10.13; 2.96 1.81 12.24; 1.48 3.16 14.27; 1.48 0.43 6.00; 2.96 12.81 8.04; 1.48 0.43 10.13; 0.00 12.81 12.22; 1.48 0.44 14.26; 1.48 11.44 6.00; 2.96 10.06 8.04; 1.48 11.44 10.12; 2.96 10.07 12.23; 1.48 11.44 14.29"}, "run_times": ["structure search with the learned potential PET-MAD and D3 (115 atoms): 151 s on 16 vCPUs (AMD EPYC).", "r²SCAN+rVV10 relaxation of the stack in our DFT code (115 atoms): 1,502 s on 16 vCPUs (AMD EPYC).", "r²SCAN+rVV10 gating of the stack with frozen ions in our DFT code, 2 runs (115 atoms): 612 to 1,201 s each on 16 vCPUs (AMD EPYC, Intel Xeon).", "r²SCAN+rVV10 dielectric response of the bulk crystal in our DFT code (6 atoms): 30 s on 16 vCPUs (Intel Xeon)."]}